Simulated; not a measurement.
{"series": "Responses to fields and strains: AlN with 4 Be on cation sites and 4 X on cation sites, in a cell of 48 formula units, stress-free", "what_changes": "the element X", "about": "These values are gathered from the members' own records, and the series may have further members that aren't given here. A pair of members is compared in the methods that have both. The methods disagree on it if two put it in opposite orders, each by more than any stated margin, and it's otherwise too close to tell if one is within that margin. Signs are counted likewise. A percentage is null where the mean size is within the margin. Agreement between methods doesn't show that they're right.", "quantities": [{"quantity": "the wurtzite phase's static permittivity along c", "methods_and_checks": ["DFT, for one domain at 0 K, from structures that the learned potential PET-MAD proposed. Each functional has its own relaxations. Against measurements, the static permittivity of stress-free cells in r²SCAN+rVV10 had errors of −35 to +15% (9 values) in AlN and its alloys."], "members": [{"member": "Ti", "r²SCAN+rVV10": 11.51, "r²SCAN": 11.53, "PBEsol": 12.29, "LDA": 12.0, "HSE06": 11.42}, {"member": "Zr", "r²SCAN+rVV10": 13.16, "r²SCAN": 13.48, "PBEsol": 13.65, "LDA": 13.27, "HSE06": 13.49}, {"member": "Hf", "r²SCAN+rVV10": 13.54, "r²SCAN": 14.42, "PBEsol": 13.19, "LDA": 12.8, "HSE06": 14.61}, {"member": "Si", "r²SCAN+rVV10": 9.72, "r²SCAN": 9.76, "PBEsol": 10.37, "LDA": 10.08, "HSE06": 9.72}, {"member": "Ge", "r²SCAN+rVV10": 9.74, "r²SCAN": 9.78, "PBEsol": 10.4, "LDA": 10.11, "HSE06": 9.72}, {"member": "Sn", "r²SCAN+rVV10": 10.32, "r²SCAN": 10.36, "PBEsol": 11.02, "LDA": 10.7, "HSE06": 10.23}], "agreement": {"margin": 0.05, "all methods": {"on_each_member's_sign": {"agree": 6, "disagree": 0}, "on_each_pair's_order": {"agree": 13, "disagree": 1, "too_close_to_tell": 1}}, "r²SCAN against r²SCAN+rVV10": {"on_each_member's_sign": {"agree": 6, "disagree": 0}, "on_each_pair's_order": {"agree": 14, "disagree": 0, "too_close_to_tell": 1}, "mean_difference": 0.223, "mean_absolute_difference_as_percent_of_the_mean_size": 2.0, "mean_absolute_difference_in_changes_between_members_as_percent_of_their_mean_size": 16.8}, "PBEsol against r²SCAN+rVV10": {"on_each_member's_sign": {"agree": 6, "disagree": 0}, "on_each_pair's_order": {"agree": 13, "disagree": 1, "too_close_to_tell": 1}, "mean_difference": 0.488, "mean_absolute_difference_as_percent_of_the_mean_size": 5.3, "mean_absolute_difference_in_changes_between_members_as_percent_of_their_mean_size": 20.6}, "LDA against r²SCAN+rVV10": {"on_each_member's_sign": {"agree": 6, "disagree": 0}, "on_each_pair's_order": {"agree": 13, "disagree": 1, "too_close_to_tell": 1}, "mean_difference": 0.162, "mean_absolute_difference_as_percent_of_the_mean_size": 3.6, "mean_absolute_difference_in_changes_between_members_as_percent_of_their_mean_size": 22.8}, "HSE06 against r²SCAN+rVV10": {"on_each_member's_sign": {"agree": 6, "disagree": 0}, "on_each_pair's_order": {"agree": 14, "disagree": 0, "too_close_to_tell": 1}, "mean_difference": 0.2, "mean_absolute_difference_as_percent_of_the_mean_size": 2.4, "mean_absolute_difference_in_changes_between_members_as_percent_of_their_mean_size": 23.2}}}, {"quantity": "the wurtzite phase's e33, in C/m²", "methods_and_checks": ["DFT, for one domain at 0 K, from structures that the learned potential PET-MAD proposed. Each functional has its own relaxations. Against measurements, the constants e of stress-free cells in r²SCAN+rVV10 had errors of −13 to +24% (14 values) in AlN and its alloys."], "members": [{"member": "Ti", "r²SCAN+rVV10": 1.76, "r²SCAN": 1.69, "PBEsol": 1.87, "LDA": 1.97, "HSE06": 1.77}, {"member": "Zr", "r²SCAN+rVV10": 1.89, "r²SCAN": 1.79, "PBEsol": 2.11, "LDA": 2.2, "HSE06": 1.88}, {"member": "Hf", "r²SCAN+rVV10": 1.8, "r²SCAN": 1.64, "PBEsol": 2.09, "LDA": 2.17, "HSE06": 1.65}, {"member": "Si", "r²SCAN+rVV10": 1.42, "r²SCAN": 1.36, "PBEsol": 1.52, "LDA": 1.6, "HSE06": 1.44}, {"member": "Ge", "r²SCAN+rVV10": 1.4, "r²SCAN": 1.34, "PBEsol": 1.49, "LDA": 1.56, "HSE06": 1.42}, {"member": "Sn", "r²SCAN+rVV10": 1.6, "r²SCAN": 1.54, "PBEsol": 1.67, "LDA": 1.74, "HSE06": 1.61}], "agreement": {"margin": 0.015, "all methods": {"on_each_member's_sign": {"agree": 6, "disagree": 0}, "on_each_pair's_order": {"agree": 14, "disagree": 1}}, "r²SCAN against r²SCAN+rVV10": {"on_each_member's_sign": {"agree": 6, "disagree": 0}, "on_each_pair's_order": {"agree": 14, "disagree": 1}, "mean_difference": -0.085, "mean_absolute_difference_as_percent_of_the_mean_size": 5.2, "mean_absolute_difference_in_changes_between_members_as_percent_of_their_mean_size": 16.8}, "PBEsol against r²SCAN+rVV10": {"on_each_member's_sign": {"agree": 6, "disagree": 0}, "on_each_pair's_order": {"agree": 15, "disagree": 0}, "mean_difference": 0.147, "mean_absolute_difference_as_percent_of_the_mean_size": 8.9, "mean_absolute_difference_in_changes_between_members_as_percent_of_their_mean_size": 40.0}, "LDA against r²SCAN+rVV10": {"on_each_member's_sign": {"agree": 6, "disagree": 0}, "on_each_pair's_order": {"agree": 15, "disagree": 0}, "mean_difference": 0.228, "mean_absolute_difference_as_percent_of_the_mean_size": 13.9, "mean_absolute_difference_in_changes_between_members_as_percent_of_their_mean_size": 43.5}, "HSE06 against r²SCAN+rVV10": {"on_each_member's_sign": {"agree": 6, "disagree": 0}, "on_each_pair's_order": {"agree": 14, "disagree": 1}, "mean_difference": -0.0167, "mean_absolute_difference_as_percent_of_the_mean_size": 2.2, "mean_absolute_difference_in_changes_between_members_as_percent_of_their_mean_size": 25.1}}}, {"quantity": "the wurtzite phase's d33 with its plane clamped, in pm/V", "methods_and_checks": ["DFT, for one domain at 0 K, from structures that the learned potential PET-MAD proposed. Each functional has its own relaxations. Against measurements, the constants d of stress-free cells in r²SCAN+rVV10 had errors of −22 to +28% (9 values) in AlN and its alloys."], "members": [{"member": "Ti", "r²SCAN+rVV10": 5.33, "r²SCAN": 5.12, "PBEsol": 6.19, "LDA": 6.25, "HSE06": 5.39}, {"member": "Zr", "r²SCAN+rVV10": 6.1, "r²SCAN": 5.78, "PBEsol": 7.43, "LDA": 7.44, "HSE06": 6.18}, {"member": "Hf", "r²SCAN+rVV10": 5.79, "r²SCAN": 5.29, "PBEsol": 7.33, "LDA": 7.31, "HSE06": 5.45}, {"member": "Si", "r²SCAN+rVV10": 3.75, "r²SCAN": 3.61, "PBEsol": 4.36, "LDA": 4.37, "HSE06": 3.85}, {"member": "Ge", "r²SCAN+rVV10": 3.71, "r²SCAN": 3.58, "PBEsol": 4.28, "LDA": 4.29, "HSE06": 3.81}, {"member": "Sn", "r²SCAN+rVV10": 4.52, "r²SCAN": 4.37, "PBEsol": 5.08, "LDA": 5.07, "HSE06": 4.56}], "agreement": {"margin": 0.05, "all methods": {"on_each_member's_sign": {"agree": 6, "disagree": 0}, "on_each_pair's_order": {"agree": 14, "disagree": 0, "too_close_to_tell": 1}}, "r²SCAN against r²SCAN+rVV10": {"on_each_member's_sign": {"agree": 6, "disagree": 0}, "on_each_pair's_order": {"agree": 14, "disagree": 0, "too_close_to_tell": 1}, "mean_difference": -0.242, "mean_absolute_difference_as_percent_of_the_mean_size": 5.0, "mean_absolute_difference_in_changes_between_members_as_percent_of_their_mean_size": 13.0}, "PBEsol against r²SCAN+rVV10": {"on_each_member's_sign": {"agree": 6, "disagree": 0}, "on_each_pair's_order": {"agree": 14, "disagree": 0, "too_close_to_tell": 1}, "mean_difference": 0.912, "mean_absolute_difference_as_percent_of_the_mean_size": 18.7, "mean_absolute_difference_in_changes_between_members_as_percent_of_their_mean_size": 39.4}, "LDA against r²SCAN+rVV10": {"on_each_member's_sign": {"agree": 6, "disagree": 0}, "on_each_pair's_order": {"agree": 14, "disagree": 0, "too_close_to_tell": 1}, "mean_difference": 0.922, "mean_absolute_difference_as_percent_of_the_mean_size": 18.9, "mean_absolute_difference_in_changes_between_members_as_percent_of_their_mean_size": 39.4}, "HSE06 against r²SCAN+rVV10": {"on_each_member's_sign": {"agree": 6, "disagree": 0}, "on_each_pair's_order": {"agree": 14, "disagree": 0, "too_close_to_tell": 1}, "mean_difference": 0.00667, "mean_absolute_difference_as_percent_of_the_mean_size": 2.5, "mean_absolute_difference_in_changes_between_members_as_percent_of_their_mean_size": 12.7}}}, {"quantity": "the wurtzite phase's thickness coupling kt², in %", "methods_and_checks": ["DFT, for one domain at 0 K, from structures that the learned potential PET-MAD proposed. Each functional has its own relaxations. Against measurements, the coupling of stress-free cells in r²SCAN+rVV10 had errors of −4 to +94% (7 values) in AlN and its alloys."], "members": [{"member": "Ti", "r²SCAN+rVV10": 8.4, "r²SCAN": 7.8, "PBEsol": 9.6, "LDA": 10.4, "HSE06": 8.6}, {"member": "Zr", "r²SCAN+rVV10": 9.0, "r²SCAN": 8.0, "PBEsol": 11.5, "LDA": 12.2, "HSE06": 8.9}, {"member": "Hf", "r²SCAN+rVV10": 8.0, "r²SCAN": 6.3, "PBEsol": 11.6, "LDA": 12.3, "HSE06": 6.5}, {"member": "Si", "r²SCAN+rVV10": 5.8, "r²SCAN": 5.4, "PBEsol": 6.8, "LDA": 7.3, "HSE06": 6.0}, {"member": "Ge", "r²SCAN+rVV10": 5.7, "r²SCAN": 5.3, "PBEsol": 6.5, "LDA": 7.0, "HSE06": 5.9}, {"member": "Sn", "r²SCAN+rVV10": 7.3, "r²SCAN": 6.8, "PBEsol": 8.0, "LDA": 8.5, "HSE06": 7.5}], "agreement": {"margin": 0.15, "all methods": {"on_each_member's_sign": {"agree": 6, "disagree": 0}, "on_each_pair's_order": {"agree": 11, "disagree": 2, "too_close_to_tell": 2}}, "r²SCAN against r²SCAN+rVV10": {"on_each_member's_sign": {"agree": 6, "disagree": 0}, "on_each_pair's_order": {"agree": 13, "disagree": 1, "too_close_to_tell": 1}, "mean_difference": -0.767, "mean_absolute_difference_as_percent_of_the_mean_size": 10.4, "mean_absolute_difference_in_changes_between_members_as_percent_of_their_mean_size": 33.6}, "PBEsol against r²SCAN+rVV10": {"on_each_member's_sign": {"agree": 6, "disagree": 0}, "on_each_pair's_order": {"agree": 12, "disagree": 1, "too_close_to_tell": 2}, "mean_difference": 1.63, "mean_absolute_difference_as_percent_of_the_mean_size": 22.2, "mean_absolute_difference_in_changes_between_members_as_percent_of_their_mean_size": 79.2}, "LDA against r²SCAN+rVV10": {"on_each_member's_sign": {"agree": 6, "disagree": 0}, "on_each_pair's_order": {"agree": 12, "disagree": 1, "too_close_to_tell": 2}, "mean_difference": 2.25, "mean_absolute_difference_as_percent_of_the_mean_size": 30.5, "mean_absolute_difference_in_changes_between_members_as_percent_of_their_mean_size": 86.8}, "HSE06 against r²SCAN+rVV10": {"on_each_member's_sign": {"agree": 6, "disagree": 0}, "on_each_pair's_order": {"agree": 13, "disagree": 1, "too_close_to_tell": 1}, "mean_difference": -0.133, "mean_absolute_difference_as_percent_of_the_mean_size": 5.4, "mean_absolute_difference_in_changes_between_members_as_percent_of_their_mean_size": 37.6}}}, {"quantity": "the wurtzite phase's C33, in GPa", "methods_and_checks": ["DFT, for one domain at 0 K, from structures that the learned potential PET-MAD proposed. Each functional has its own relaxations. Against measurements, the stiffness of stress-free cells in r²SCAN+rVV10 had errors of −16 to +14% (19 values) in AlN and its alloys."], "members": [{"member": "Ti", "r²SCAN+rVV10": 330.0, "r²SCAN": 331.0, "PBEsol": 303.0, "LDA": 315.0, "HSE06": 328.0}, {"member": "Zr", "r²SCAN+rVV10": 310.0, "r²SCAN": 310.0, "PBEsol": 284.0, "LDA": 296.0, "HSE06": 305.0}, {"member": "Hf", "r²SCAN+rVV10": 310.0, "r²SCAN": 310.0, "PBEsol": 285.0, "LDA": 297.0, "HSE06": 303.0}, {"member": "Si", "r²SCAN+rVV10": 378.0, "r²SCAN": 377.0, "PBEsol": 349.0, "LDA": 365.0, "HSE06": 374.0}, {"member": "Ge", "r²SCAN+rVV10": 377.0, "r²SCAN": 375.0, "PBEsol": 348.0, "LDA": 365.0, "HSE06": 373.0}, {"member": "Sn", "r²SCAN+rVV10": 354.0, "r²SCAN": 353.0, "PBEsol": 328.0, "LDA": 344.0, "HSE06": 352.0}], "agreement": {"margin": 1.5, "all methods": {"on_each_member's_sign": {"agree": 6, "disagree": 0}, "on_each_pair's_order": {"agree": 13, "disagree": 0, "too_close_to_tell": 2}}, "r²SCAN against r²SCAN+rVV10": {"on_each_member's_sign": {"agree": 6, "disagree": 0}, "on_each_pair's_order": {"agree": 13, "disagree": 0, "too_close_to_tell": 2}, "mean_difference": -0.5, "mean_absolute_difference_as_percent_of_the_mean_size": 0.2, "mean_absolute_difference_in_changes_between_members_as_percent_of_their_mean_size": 3.4}, "PBEsol against r²SCAN+rVV10": {"on_each_member's_sign": {"agree": 6, "disagree": 0}, "on_each_pair's_order": {"agree": 13, "disagree": 0, "too_close_to_tell": 2}, "mean_difference": -27.0, "mean_absolute_difference_as_percent_of_the_mean_size": 7.9, "mean_absolute_difference_in_changes_between_members_as_percent_of_their_mean_size": 5.3}, "LDA against r²SCAN+rVV10": {"on_each_member's_sign": {"agree": 6, "disagree": 0}, "on_each_pair's_order": {"agree": 13, "disagree": 0, "too_close_to_tell": 2}, "mean_difference": -12.8, "mean_absolute_difference_as_percent_of_the_mean_size": 3.7, "mean_absolute_difference_in_changes_between_members_as_percent_of_their_mean_size": 5.5}, "HSE06 against r²SCAN+rVV10": {"on_each_member's_sign": {"agree": 6, "disagree": 0}, "on_each_pair's_order": {"agree": 13, "disagree": 0, "too_close_to_tell": 2}, "mean_difference": -4.0, "mean_absolute_difference_as_percent_of_the_mean_size": 1.2, "mean_absolute_difference_in_changes_between_members_as_percent_of_their_mean_size": 6.0}}}]}